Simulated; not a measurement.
{"formula": "HgGaSbTe", "space_group": "R3m", "property": "surface energy and work function", "of": {"face": "(1 1 -2 0)", "termination": "HgGaSbTe, with HgGaSbTe at 2.21 Å beneath it as cut"}, "method": {"name": "r²SCAN+rVV10 on a slab", "program": "dft", "known_error": "In our r²SCAN tests, work functions were 0.2 eV too low on average and up to 0.7 (37 faces of 16 crystals), and five elements' mean surface energies within 21% of measurement; compounds' are untested."}, "notes": ["The surface stress is rough: in our test on one face of a metal, it went from 0.8 to 1.9 N/m with the mesh and the thickness.", "The cut breaks 3.5 Ga–Sb (2.68 Å) and 3.5 Hg–Te (2.84 Å) bonds per nm², for the two new faces together.", "The slab is bare and stoichiometric. A learned potential (PET-OMat) chose its cut and starting positions, from which r²SCAN+rVV10 relaxed it. A reconstruction may have been missed, and no other thickness was tried.", "The values leave out spin–orbit coupling."], "caution": "Some of these results are doubtful; see the notes after them.", "values": {"surface_energy_J_per_m2": 0.41, "work_function_eV": null, "tensile_surface_stress_averaged_over_directions_N_per_m": 0.6, "outer_atoms_move_out_from_slab_middle_A": {"Ga": -0.62, "Te": 0.36, "Hg": -0.45, "Sb": 0.18}}, "structure": {"cell": {"a": 4.422, "c": 22.21}, "sites": [["Hg", "3a", 0, 0, 0], ["Ga", "3a", 0, 0, 0.4921], ["Sb", "3a", 0, 0, 0.1227], ["Te", "3a", 0, 0, 0.611]], "relaxed_in": "r²SCAN+rVV10", "starting_structure": "a calculated one, made by putting other elements into a structure from the Materials Project or the Crystallography Open Database and relaxing it with the learned potential PET-OMat", "slab": {"atoms": 28, "thickness_A": 15.5, "surface_cell": {"a": 7.66, "b": 7.83, "gamma": 71.0}}}, "ground_state": {"method": "r²SCAN+rVV10", "program": "dft", "energy_above_hull_meV_per_atom": 29, "magnetic_order": "none"}, "notes_on_the_results": {"notes": ["The crystal has next to no gap, but the slab has one of 0.69 eV, and its Fermi level is taken at the middle of that. So its levels are unreliable, and aren't given as values.", "The remaining notes are on the crystal's structure and ground state.", "The ground state's bands, in r²SCAN+rVV10, touch or overlap only slightly, and that functional can close a real gap."]}, "run_times": {"this_property": ["The learned potential PET-OMat, first guess at the structure, which DFT may not use (4 atoms): 7 s on 4 vCPUs (Intel Xeon).", "The learned potential PET-OMat, screening and relaxations of candidate slabs, 3 runs (at most 112 atoms): from 25 s (1 face) to 2.2 min (12 faces) on 16 vCPUs, summing to 3.3 min.", "r²SCAN+rVV10 relaxation in a fixed cell, 4 runs (cell with vacuum): from 47 s (16 atoms, 45 k-points, 5 steps) to 2.8 min (32 atoms, 27 k-points, 11 steps) on 16 vCPUs (AMD EPYC), summing to 5.5 min.", "r²SCAN+rVV10 single point, 3 runs: from 2.5 min (4 atoms, 1,638 k-points) to 9.7 min (28 atoms, 56 k-points, cell with vacuum) on 4 vCPUs, summing to 17 min.", "r²SCAN+rVV10 single point, 5 runs: from 59 s (16 atoms, 104 k-points, cell with vacuum) to 1.8 min (32 atoms, 52 k-points, cell with vacuum) on 16 vCPUs (AMD EPYC), summing to 6.2 min.", "r²SCAN+rVV10 single point with band energies (28 atoms, 56 k-points, bands at 20 k-points, cell with vacuum): 90 s on 16 vCPUs (AMD EPYC).", "Together these used 5.6 vCPU-hours.", "These runs were for 4 cuts of its faces together."]}}